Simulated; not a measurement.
{"formula": "BaAu3In", "space_group": "Cmcm", "property": "Mössbauer parameters", "of": {"nucleus": "197Au"}, "method": {"name": "r²SCAN", "program": "dft", "known_error": "Those of linear gold(I) were 11 to 38% too small, and those of square-planar gold(III) up to 1.9 mm/s off, most of all where the measured one is near zero."}, "notes": ["Spin–orbit coupling is left out, which can move the gradients at and beside Au and In. In our tests it moved some heavy elements' by next to nothing, and Bi's in Bi₂Se₃ by over half.", "The line was fitted to shifts from −1.47 to +2.45 mm/s, so one outside that range may be further off."], "structure": {"cell": {"a": 4.119, "b": 27.226, "c": 4.584}, "sites": [["Ba", "4c", 0, 0.0796, 0.25], ["Au", "4c", 0, 0.368, 0.25], ["Au", "4c", 0, 0.4707, 0.25], ["Au", "4c", 0, 0.6948, 0.25], ["In", "4c", 0, 0.7949, 0.25]], "relaxed_in": "r²SCAN", "starting_structure": "a calculated one from the Alexandria database"}, "values": {"sites": {"Au1": {"isomer_shift_mm_per_s": null, "quadrupole_splitting_mm_per_s": -2.43, "Vzz_1e21_V_per_m2": -20.8, "asymmetry": 0.79, "Vzz_axis": "along b (towards a neighbouring Au)"}, "Au2": {"isomer_shift_mm_per_s": null, "quadrupole_splitting_mm_per_s": 3.79, "Vzz_1e21_V_per_m2": 34.0, "asymmetry": 0.55, "Vzz_axis": "along a"}, "Au3": {"isomer_shift_mm_per_s": null, "quadrupole_splitting_mm_per_s": 1.37, "Vzz_1e21_V_per_m2": 12.8, "asymmetry": 0.26, "Vzz_axis": "along a"}}}, "ground_state": {"method": "r²SCAN", "program": "dft", "energy_above_hull_meV_per_atom": 50, "magnetic_order": "none"}, "notes_on_the_results": {"notes": ["The parameters are for atoms at rest. Velocities are for the γ ray of 77.3 keV. The splitting has the sign of eQVzz, for the ground level's tabulated quadrupole moment Q of +547 mb (Stone, IAEA, INDC(NDS)-0833, 2021). A site's number counts its element's sites in the structure's order.", "At Au1 the isomer shift comes out as +4.85 mm/s.", "At Au2 the isomer shift comes out as +5.33 mm/s.", "At Au3 the isomer shift comes out as +3.99 mm/s.", "By Löwdin's projections in the DFT code, Au1's d orbitals hold 9.70 electrons, and dxy + dx²−y² − (dxz + dyz)/2 − dz² is +0.01, with z along the axis of Vzz; Au2's d orbitals hold 9.73 electrons, and dxy + dx²−y² − (dxz + dyz)/2 − dz² is −0.01, with z along the axis of Vzz; Au3's d orbitals hold 9.71 electrons, and dxy + dx²−y² − (dxz + dyz)/2 − dz² is −0.02, with z along the axis of Vzz. These counts move charge from anions to cations, so they compare only between sites with like neighbours, and to about 0.03 electron. A positive imbalance makes Vzz more positive, but uneven p orbitals, which aren't counted, often outweigh it.", "The isomer shift is against a source in Pt, from the density at the nucleus by a straight line that is fitted to the measured shifts of 12 sites. It misses those by nearly a fifth of their range, so the shift isn't given as a value."]}, "run_times": {"this_property": ["r²SCAN single point with electric field gradients (10 atoms, 1,600 k-points): 40 s on 16 vCPUs (Intel Xeon).", "r²SCAN single point with electric field gradients on a coarser k-mesh as a check (10 atoms, 880 k-points): 69 s on 4 vCPUs (Intel Xeon).", "r²SCAN single point (10 atoms, 495 k-points): 21 s on 16 vCPUs (AMD EPYC).", "Together these used 21 vCPU-minutes."]}}